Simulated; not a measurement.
{"formula": "SrCoIrB2", "space_group": "I-4m2", "property": "orbital make-up of the electronic states", "method": {"name": "r²SCAN, with Löwdin's projections of the states", "program": "our DFT code", "known_error": "In our tests on 61 crystals, our DFT code and VASP agreed within 0.05 eV on a centre and 1 point on a share nine times in ten, but another choice of orbitals often changes a share by 10 to 60% of itself, and typically moves a centre by 0.1 eV, or by 0.3 for an early metal's d and 0.7 for a metal's p."}, "notes": ["Our DFT code projects the states on free atoms' orbitals, made orthogonal by Löwdin's method, and our own script averages over energy, so counts and shares are approximate.", "A shell's centre is the mean energy of the middle 80% of its filled states, over all its element's atoms, and its marks are the means around their 10% and 90% points. Its count includes its share of the bonds, so a formally empty shell has one too.", "Energies are from the Fermi level, and states are counted down to −12 eV, or −17 for B 2p. A shell may have gaps between its marks, so its centre is a mean and needn't be a level. Weight in a distant band can pull a mark far out, and the centre too.", "Densities of states are of both spins, and are converged to about 5%, except beside narrow peaks and in dips. Those at the Fermi level are averaged over about 0.1 eV, so beside a steep edge they take in its tail.", "The rest of the states lies in shells that aren't named, such as most elements' outer s, or in no orbital, as between the atoms. Most metals' empty p shells aren't projected on, so their neighbours' counts and shares take in part of that weight.", "The empty d shell of Sr is projected on for the shares, and not for the counts.", "The d shell of Sr is wide enough to take in part of the neighbours' states, so its weight at the Fermi level can be too high.", "These states are calculated without spin–orbit coupling, which would split Ir 5d.", "The remaining notes are on the crystal's structure and ground state.", "r²SCAN puts the magnetic metals Cr, Fe and Co too low in energy beside many of their compounds, so one that has been made can seem unstable, most of all where that element is among its competing phases."], "values": {"filled_shells": {"Co 3d": {"electrons_per_atom": 7.9, "centre_eV": -1.9, "lower_mark_eV": -4.2, "upper_mark_eV": -0.7}, "Ir 5d": {"electrons_per_atom": 7.9, "centre_eV": -4.28, "lower_mark_eV": -7.1, "upper_mark_eV": -1.3}, "B 2p": {"electrons_per_atom": 2.6, "centre_eV": -3.81, "lower_mark_eV": -6.3, "upper_mark_eV": -1.3}}, "states_at_the_fermi_level_per_eV_per_atom": 0.17, "mean_states_per_eV_per_atom_in_ranges_from_the_fermi_level": {"−1.5 to 0 eV": 0.69, "−0.3 to 0 eV": 0.28, "0 to 0.3 eV": 0.14, "0 to 1.5 eV": 0.36}, "shares_at_the_fermi_level_percent": {"Co 3d": 37, "B 2p": 26, "Sr 4d": 18, "Ir 5d": 13, "the rest": 7}, "states_at_the_fermi_level_per_eV_per_atom_of_its_element": {"Sr 4d": 0.16, "Co 3d": 0.32, "Ir 5d": 0.11, "B 2p": 0.11}}, "structure": {"cell": {"a": 3.763, "c": 10.653}, "sites": [["Sr", "2a", 0, 0, 0], ["Co", "2c", 0, 0.5, 0.25], ["Ir", "2d", 0, 0.5, 0.75], ["B", "4e", 0, 0, 0.3251]], "relaxed_in": "r²SCAN", "starting_structure": "a calculated one from the Alexandria database"}, "ground_state": {"method": "r²SCAN", "program": "our DFT code", "energy_above_hull_meV_per_atom": 39, "magnetic_order": "none"}, "notes_on_the_results": {"notes": ["Within 1.5 eV of the Fermi level the density of states, per eV and atom and averaged over about 0.1 eV, is highest (1.16) at the lower end of that range. Within 1.5 eV of the Fermi level it is lowest (0.13) at +0.10 eV."]}, "run_times": {"this_property": ["Our DFT code, r²SCAN single point with density of states, 2 runs (5 atoms, 10×10×10 k-mesh, 19×19×19 k-mesh for the density of states): 15 to 16 s each on 16 vCPUs (AMD EPYC).", "Of these, the runs added for the analysis of the shells (methods run: r²SCAN) used 4.0 vCPU-minutes.", "Of these, the runs added for the analysis of the Fermi level (methods run: r²SCAN) used 4.3 vCPU-minutes.", "A calculation may also rest on runs that weren't added for it."]}}